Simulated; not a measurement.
{"material": "amorphous B₄₅N₄₅H₁₀ at 3.070 g/cm³", "nominal_atomic_percent": {"B": 45.0, "H": 10.0, "N": 45.0}, "how_its_cells_were_made": "Learned potentials (NEPs) cooled 6 melts of about 107 atoms (starting temperature 4000 K) at 560 K/ps, at the stated density. Of several coolings of each, the amorphous one of lowest energy was annealed by the learned potential PET-MAD. The amorphous ones were 3 from NEP89. VASP, in r²SCAN+rVV10 without spin, then relaxed each glass's atoms at 0 K. Springs hindered gas molecules from forming while it was hot. The density is an input. So fast a quench leaves far more dangling bonds than a real film has, and the composition may really crystallise or unmix.", "cells": 3, "density": {"method": "It's an input.", "g_per_cm3": 3.07}, "pressure": {"method": "The static pressure at that density, in r²SCAN+rVV10 by our DFT code.", "known_error": "It was within 1.5 GPa of VASP's in 19 films. It depends on the quench, and isn't a prediction of a deposited film's stress.", "caution": "Some of these results are doubtful; see the notes after them.", "gpa": 15.7, "notes_on_the_results": {"caution": ["At this density the quenched network is strongly compressed, so the values below aren't those of a film that is free of stress."]}}, "thermal_conductivity": {"method": "Calculated by the harmonic theory of Allen and Feldman, in r²SCAN+rVV10 without spin, by our plane-wave PAW DFT code. That relaxed each cell's atoms again at its volume, to 0.003 eV/Å, and found its force constants by perturbation theory, at 500 eV and the k-point (¼, ¼, ¼). They were interpolated to 4×4×4 wavevectors, with the long-ranged forces of the Born charges. A mode's diffusivity sums its couplings to the others by the heat flux, and we gave that sum's delta function a Gaussian's standard deviation of 2.6 meV, which is four spacings of the lower half of the modes. The modes have Bose–Einstein statistics, and the structure is frozen at every temperature. Anharmonicity, the long free paths of sound waves, any electrons' heat and a film's interfaces are left out.", "known_error": "It failed its check, and can read far too low. For 17 films of silicon nitride, silicon and carbon at room temperature, it gave a median 0.7 of the measured value, and 0.4 to 1.0 for eight in ten. It told them apart no better than one constant does. Hydrogenated silicon came out at a third of the measured value, and a bulk diamond-like carbon at under a tenth. Three carbon films read 0.8 to 1.5 at room temperature, and 0.4 to 0.9 at 100 K.", "numerical_tests": "In tests on ten networks' cells, more k-points moved the value at 300 K by 1% or less, and the Born charges' forces by up to 3%. Twice the atoms raised silicon's by 11%. VASP's force constants, with our own sum, agreed within about 1% in one cell.", "cautions": ["Some of these results are doubtful; see the notes after them."], "at_300_k_w_per_m_k": 2.17, "its_standard_error_over_the_cells": 0.03, "by_cell_at_300_k_w_per_m_k": {"1": 2.12, "2": 2.21, "3": 2.18}, "thermal_diffusivity_at_300_k_mm2_per_s": 0.903, "by_temperature_w_per_m_k": {"100 K": 0.48, "150 K": 0.923, "200 K": 1.38, "250 K": 1.81, "300 K": 2.17, "400 K": 2.73, "500 K": 3.1, "600 K": 3.35}, "notes_on_the_results": {"cautions": ["In every cell, halving or doubling the Gaussian changes the value at 300 K by 12 to 14%.", "In every cell, halving or doubling the Gaussian changes the value at 100 K by 41 to 45%."]}}, "minimum_thermal_conductivity": {"method": "Cahill and Pohl's formula, for comparison, with the speeds of sound from Voigt's averages of VASP's r²SCAN+rVV10 elastic constants. For those a learned potential proposed how the ions follow a strain.", "known_error": "For 17 films, the value at 300 K was a median 0.75 of the measured one, and 0.55 to 1.5 for eight in ten. It told them apart no better than one constant does.", "longitudinal_and_transverse_speeds_km_per_s": [14.0, 8.43], "at_300_k_w_per_m_k": 2.0, "at_high_temperature_w_per_m_k": 5.1}, "thermodynamics": {"method": "Our harmonic sums over the same r²SCAN+rVV10 modes of our DFT code, at constant volume.", "known_error": "They weren't checked against measurements. They leave out anharmonicity, expansion, the glass transition and the configurational entropy.", "heat_capacity_j_per_g_k": {"100 K": 0.0843, "150 K": 0.225, "200 K": 0.404, "250 K": 0.597, "300 K": 0.784, "400 K": 1.11, "500 K": 1.35, "600 K": 1.53}, "vibrational_entropy_at_300_k_j_per_k_and_mole_of_atoms": 4.65, "zero_point_energy_mev_per_atom": 169.0}, "vibrations": {"method": "Our sums over the same harmonic r²SCAN+rVV10 modes and Allen–Feldman diffusivities of our DFT code, with the cells pooled. A participation ratio is 1 where all atoms share a mode's energy equally.", "known_error": "They weren't checked against measurements. In four cells of various glasses, VASP's wavenumbers agreed within about 5 cm⁻¹ (root mean square). So small a cell describes the lowest band poorly, and overstates a localised mode's participation ratio.", "columns": ["per cent of the modes", "their mean diffusivity in mm²/s", "per cent of the conductivity at 300 K", "their mean participation ratio at Γ", "per cent of the infrared intensity at Γ, by the Born charges of every cell"], "by_wavenumber_per_cm": {"0 to 200": [1.1, 4.231, 14.1, 0.25, 0.0], "200 to 400": [9.2, 1.197, 28.9, 0.39, 1.9], "400 to 600": [16.6, 0.864, 28.1, 0.49, 3.7], "600 to 800": [19.2, 0.73, 18.8, 0.48, 9.2], "800 to 1000": [17.8, 0.454, 6.7, 0.4, 20.2], "1000 to 1200": [17.6, 0.327, 2.7, 0.38, 33.7], "1200 to 1400": [10.7, 0.241, 0.7, 0.24, 17.2], "1400 to 1600": [4.2, 0.104, 0.1, 0.07, 6.7], "1600 to 1800": [0.2, 0.053, 0.0, 0.04, 0.5], "1800 to 2000": [0.1, 0.012, 0.0, 0.01, 0.4], "2000 to 2200": [0.1, 0.0, 0.0, 0.01, 0.0], "2200 to 2400": [0.2, 0.002, 0.0, 0.01, 0.5], "2400 to 2600": [0.3, 0.001, 0.0, 0.01, 0.4], "2600 to 2800": [0.2, 0.003, 0.0, 0.01, 0.8], "2800 to 3000": [0.1, 0.01, 0.0, 0.01, 0.6], "3000 to 3200": [0.4, 0.002, 0.0, 0.01, 1.4], "3200 to 3400": [0.8, 0.004, 0.0, 0.01, 1.8], "3400 to 3600": [0.8, 0.001, 0.0, 0.01, 0.8], "3600 to 3800": [0.2, 0.0, 0.0, 0.01, 0.2]}}, "dielectric_response": {"method": "Perturbation theory in r²SCAN+rVV10 by our DFT code, on a shifted 2×2×2 mesh, with the ions' part from the harmonic modes at Γ. One soft mode can dominate that part in a cell, so these are medians over every cell.", "known_error": "These weren't checked against measurements, and defect levels in a quenched cell's gap can inflate them. In 16 cells the electronic constant was a median 7% above that of a method in VASP, and the static one 11%.", "electronic_dielectric_constant": 4.84, "static_dielectric_constant": 8.61, "mean_born_charges_e": {"B": 2.05, "H": 0.3, "N": -2.09}}, "notes_on_the_results": {"remarks": ["3 of the 6 melts ended with crystallites or stacked layers, and are left out."]}, "run_times": ["r²SCAN+rVV10 relaxation, perturbation theory with a field and Allen–Feldman sums in our DFT code, 3 runs (106 to 108 atoms): 301 to 357 s each on 16 vCPUs (AMD EPYC)."]}